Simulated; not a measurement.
{"formula": "AgMnSe2", "space_group": "Pm", "property": "effective masses", "method": {"name": "r²SCAN without spin–orbit coupling or phonons, as the bare bands' conductivity masses, averaged over each edge's carriers at 300 K", "program": "The DFT code and BoltzTraP2 26.3.1", "known_error": "We have no test on magnets, whose masses depend strongly on the functional."}, "notes": ["A carrier's mass is the harmonic mean over directions.", "The distance to the next band is the least at one k-point, among the states within 0.1 eV of the edge.", "A density-of-states mass is that of one band with both spins which would hold as many carriers.", "The moments are held in their order, which a real crystal may have lost at 300 K. Another order, even of nearly the same energy, can halve or double a heavy mass.", "Coordinates of k are in the reciprocal axes of the conventional cell.", "The remaining notes are on the crystal's structure and ground state.", "r²SCAN can choose the wrong magnetic order, or give one to a crystal that really has none."], "caution": "Some of these results are doubtful; see the notes after them.", "structure": {"cell": {"a": 6.33, "b": 3.537, "c": 8.003, "beta": 100.76}, "sites": [["Ag", "1a", 0, 0, 0], ["Ag", "1b", 0.3753, 0.5, 0.1438], ["Mn", "1a", 0.0455, 0, 0.375], ["Mn", "1b", 0.1362, 0.5, 0.7275], ["Se", "1a", 0.381, 0, 0.8779], ["Se", "1a", 0.8633, 0, 0.6441], ["Se", "1b", 0.3188, 0.5, 0.4606], ["Se", "1b", 0.8234, 0.5, 0.2014]], "relaxed_in": "r²SCAN", "starting_structure": "a calculated one from the Alexandria database"}, "values": {"electron_mass_mₑ": 0.79, "electron_masses_by_direction_mₑ": {"along b": 0.38, "at 3° from [101]": 0.9, "at 10° from [10−1]": 20}, "electron_density_of_states_mass_mₑ": 1.9, "effective_density_of_conduction_states_at_300_K_per_cm3": 6.5e+19, "conduction_bottom_at": "near k = (0, 0.22, 0.5)", "distance_to_the_next_conduction_band_of_its_spin_eV": 1.17, "distance_to_the_conduction_bottom_of_the_other_spin_eV": 0.08, "hole_mass_mₑ": 0.54, "hole_masses_by_direction_mₑ": {"at 12° from [10−1]": 0.35, "at 2° from [101]": 0.66, "along b": 0.81}, "hole_density_of_states_mass_mₑ": 0.35, "effective_density_of_valence_states_at_300_K_per_cm3": 5.3e+18, "valence_top_at": "zone-boundary point k = (0.5, 0.5, 0)", "distance_to_the_next_valence_band_of_its_spin_eV": 1.09, "distance_to_the_valence_top_of_the_other_spin_eV": 0.12}, "ground_state": {"method": "r²SCAN", "program": "dft", "energy_above_hull_meV_per_atom": 37, "magnetic_order": "ferrimagnetic"}, "notes_on_the_results": {"notes": ["HSE06 puts the valence top at Γ, so the holes' masses may differ from these.", "The gap of these bands, 0.26 eV, is well under HSE06's, 0.61, but HSE06 can overstate the gaps of such compounds, so either may be the nearer.", "The real crystal may be a metal, without these band edges.", "The remaining notes are on the crystal's structure and ground state.", "Another structure of this formula, one built by analogy with a form of AgCrSe₂, in space group R3m, lies 7 meV per atom below the crystal.", "Its opposed Mn moments are equal, as in an antiferromagnet, and it counts as ferrimagnetic only because no symmetry relates their sites.", "Calculated moments can open a gap as narrow as this crystal's in one that is really a metal, as r²SCAN's do in TaSe₂, though a real gap may also be wider."]}, "run_times": {"this_property": ["r²SCAN single point with band energies, 6 runs (8 atoms, 216 k-points, spin-polarised): from 11 s (bands at 1 k-point) to 71 s (bands at 320 k-points) on 16 vCPUs (Intel Xeon), summing to 4.6 min.", "BoltzTraP2, band interpolation and Boltzmann transport (8 atoms, 7 bands, 583 irreducible k-points): 10 s on 4 vCPUs (AMD EPYC).", "Together these used 75 vCPU-minutes."]}}